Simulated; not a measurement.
{"formula": "ZnGeN2", "space_group": "Pna2_1", "property": "an insulator's optical gap, which is its quasiparticle gap less the exciton's binding", "method": {"name": "G₀W₀ with the Wannier–Mott model, starting from the crystal as relaxed in r²SCAN", "program": "dft", "as_run": ["Optical gap by G₀W₀, with the Wannier–Mott model in place of the Bethe–Salpeter equation, in the DFT code, from r²SCAN's states on its structure from r²SCAN. Spin–orbit coupling, phonons and the ions' screening are left out. G₀W₀'s gap includes the effect of the self-energy's off-diagonal terms."], "by_quantity": ["optical gap: G₀W₀ and the Wannier–Mott model, for the lowest exciton, which may be dark or indirect; with the binding by the Wannier–Mott model"], "in_general": "The lowest singlet exciton's binding energy is taken off G₀W₀'s gap from r²SCAN. Spin–orbit coupling, phonons and the ions' screening are left out. The result missed 45 measured optical gaps above 3 eV by 0.4 eV on average, against HSE06's 0.8. It averaged 0.3 eV too low above 5 eV. Those tests extrapolated the basis, where this calculation takes the DFT code's correction for it, and their errors needn't hold where compact d or f levels form a band edge. None of these tests had the self-energy's off-diagonal terms. The DFT code calculates the quasiparticle levels and solves the equation. Our own scripts extrapolate both in k-points, apply the DFT code's correction for the incomplete basis and the effect of its off-diagonal terms, subtract the binding from the gap, and use the Wannier–Mott formula for an exciton that is too wide.", "caveats": ["No parameter was fitted to measurement, but r²SCAN is G₀W₀'s usual start here because it came nearest to measured gaps in tests, which may have included this crystal."]}, "caution": "Some of these results are doubtful; see the notes after them.", "structure": {"cell": {"a": 5.447, "b": 6.425, "c": 5.188}, "sites": [["Zn", "4a", 0.0837, 0.1246, 0], ["Ge", "4a", 0.0767, 0.6254, 0.0008], ["N", "4a", 0.0661, 0.61, 0.3595], ["N", "4a", 0.0979, 0.1403, 0.3929]], "relaxed_in": "r²SCAN", "starting_structure": "a measured one from the Crystallography Open Database"}, "values": {"optical_gap_by_G₀W₀_and_the_Wannier–Mott_model_in_eV": "3.54 (with the binding by the Wannier–Mott model)", "energy_of_the_lowest_direct_exciton_by_G₀W₀_and_the_Wannier–Mott_model_in_eV": 3.54, "excess_of_the_least_direct_gap_over_the_band_gap_by_G₀W₀_before_the_exciton_in_eV": 0, "binding_energy_of_the_exciton_that_the_optical_gap_counts_in_eV": "0.06 (by the Wannier–Mott model)", "band_gap_by_G₀W₀_before_the_exciton_in_eV": 3.6, "is_found_to_have_a_dark_or_weak_lowest_exciton_with_no_bright_line_within_0.4_eV_(counted_as_no_if_its_brightness_isn't_calculated)": false}, "notes_on_the_results": {"notes": ["Optical gap by G₀W₀, with the Wannier–Mott model in place of the Bethe–Salpeter equation, in the DFT code, from r²SCAN's states on its structure from r²SCAN. Spin–orbit coupling, phonons and the ions' screening are left out. G₀W₀'s gap includes the effect of the self-energy's off-diagonal terms.", "Band gap by G₀W₀: 3.60 eV, direct, at Γ. The band gap includes +0.28 eV from the DFT code's correction for its incomplete basis, and −0.06 eV from the self-energy's off-diagonal terms, which let the bands mix. The exciton's binding energy is calculated without either.", "The bands' curvature at r²SCAN's least direct gap suggests an exciton with a radius of 20 Å, too wide for the equation's k-meshes, so the equation wasn't tried. The Wannier–Mott model stands in, with r²SCAN's masses and an electronic permittivity of 5.53 by perturbation theory. It gives a binding energy of 0.06 eV. The exciton's brightness isn't calculated.", "Optical gap: 3.54 eV, with a numerical error of about 0.25 eV. That error's share from the basis isn't measured for this crystal, but is taken as 40% of G₀W₀'s correction for it, and at least 0.25 eV.", "Where r²SCAN mixes Zn's filled 3d levels into the valence top, the off-diagonal terms can undo part of that and raise the top, though no second code has checked by how much. Any remark on the bands' order is for the states before they mix.", "The compact d levels of Zn converge very slowly with the basis in GW, so where they form a band edge, the gap rests on the DFT code's correction for that basis, and may be off by a few tenths of an eV. But its accuracy isn't established for Zn, where the error may be larger.", "The self-energy's off-diagonal terms, which G₀W₀ usually leaves out, are included here. They change its band gap by −0.06 eV, and that figure may be off by an amount that isn't measured for this crystal."], "on_the_method": {"caveats": ["The bands' curvature at r²SCAN's least direct gap suggests an exciton with a radius of 20 Å, too wide for the equation's k-meshes, so the equation wasn't tried. The Wannier–Mott model stands in, with r²SCAN's masses and an electronic permittivity of 5.53 by perturbation theory. It gives a binding energy of 0.06 eV.", "The compact d levels of Zn converge very slowly with the basis in GW, so where they form a band edge, the gap rests on the DFT code's correction for that basis, and may be off by a few tenths of an eV. But its accuracy isn't established for Zn, where the error may be larger.", "The self-energy's off-diagonal terms, which G₀W₀ usually leaves out, are included here. They change its band gap by −0.06 eV, and that figure may be off by an amount that isn't measured for this crystal."], "uncertainty_of_the_calculation": {"optical gap": "0.25 eV"}}}, "run_times": {"this_calculation": ["G₀W₀@r²SCAN quasiparticle energies with their ground state (16 atoms, 16 k-points, 484 bands, 100 eV screening cutoff): 26 s on 4 vCPUs (AMD EPYC).", "G₀W₀@r²SCAN quasiparticle energies with their ground state (16 atoms, 32 k-points, 484 bands, 100 eV screening cutoff): 23 s on 16 vCPUs (AMD EPYC).", "G₀W₀@r²SCAN quasiparticle energies without the basis correction, with their ground state (16 atoms, 32 k-points, 484 bands, 100 eV screening cutoff): 54 s on 4 vCPUs (AMD EPYC).", "G₀W₀@r²SCAN quasiparticle energies with the basis correction, with their ground state (16 atoms, 32 k-points, 332 bands, 101 eV screening cutoff): 60 s on 4 vCPUs (AMD EPYC).", "G₀W₀@r²SCAN quasiparticle energies with the basis correction and off-diagonal terms, with their ground state (16 atoms, 32 k-points, 332 bands, 101 eV screening cutoff): 1.8 min on 4 vCPUs (Intel Xeon).", "r²SCAN single point with band energies (16 atoms, 54 k-points, bands at 7 k-points): 8 s on 4 vCPUs (AMD EPYC).", "r²SCAN single point with band energies (16 atoms, 200 k-points, bands at 53 k-points): 10 s on 16 vCPUs (AMD EPYC).", "r²SCAN DFPT permittivity and Born charges with their ground state (16 atoms, 120 k-points, 640-point k-mesh for the field's response in a reduced basis): 7.2 min on 16 vCPUs (AMD EPYC).", "Together these used 2.4 vCPU-hours."]}}